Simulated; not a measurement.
{"property": "hyperfine couplings of a paramagnetic defect, as ESR and ENDOR would see them", "host": "rock-salt MgO", "formula": "MgO", "defect": "Li on a site of Mg next to an interstitial H", "symbol": "Li_Mg–H_i", "charge": -1, "spin_S": "1/2", "method": "Every coupling is calculated by DFT, and not measured, in the plane-wave PAW program VASP 6.6.1 (a patched build), with the tensors as in Szász, Hornos, Marsman and Gali (Phys. Rev. B 88, 075202). Each is under its method's name: the screened hybrid HSE06; DD-PBE0, an unscreened hybrid with a share of 1/ε∞ = 0.333 of exact exchange (with ε∞ from r²SCAN in our DFT code); the meta-GGA r²SCAN; or the GGA PBEsol. With less exact exchange a trapped carrier tends to spread further. The cell has 160 sites, on r²SCAN's lattice from our DFT code, with the Γ point alone, a cutoff of 435 eV and the PAW files H, Li_sv_GW, Mg_pv and O. The starting structure and the spin came from an earlier search over sites, shapes and spins, in r²SCAN and HSE06 in our DFT code. HSE06 relaxed it at that spin, aiming at forces under 0.05 eV/Å. Each method was then made self-consistent at that one structure and spin, from HSE06's orbitals. The contact term includes VASP's perturbative term for the core's polarisation at O, which VASP finds with a GGA's potential in every method. It leaves out the frozen core's polarisation at Mg. The calculation is scalar-relativistic, with no spin–orbit coupling, and so has no g shift and no orbital term. It has no vibrations either. Nuclear spins, moments and abundances are from EasySpin's table, after Stone (IAEA INDC(NDS)-0658 and 0650).", "lab_check": "For nuclei other than transition-metal guests' own, the method passed its check against 73 measured couplings of 45 centres: HSE06's median error in a coupling's size was 7%, with 65 within 30%. DD-PBE0's was 7%, r²SCAN's 10% and PBEsol's 19%. HSE06's median error in 16 measured quadrupole couplings' sizes was 8%, and 58 of 71 centres had the point group of their source's model. Signs weren't checked, and many of the measured values were read from abstracts or from others' tables. Another 8 measured centres have no finished calculation.", "known_error": "In tests in HSE06 on a few centres, the largest coupling of the atom with the most spin changed by up to 7% in a cell twice as large (5 centres, in SiC, AlN, Si₃N₄ and HfO₂), by up to 3% with a higher cutoff and finer grids (9 centres), and by under 1% when relaxed further (10). In the first two of those tests, weaker couplings changed by up to 11% and 6%. All of those were at the Γ point. For five more centres in smaller cells of InGaZnO₄, In₂O₃ and ZnO, three of them at a mean-value point, the higher cutoff and finer grids changed none by over 4%. In narrower gaps the spin reaches further, and the errors are larger: for Se⁺ in Si, in PBEsol, 512 sites on a mesh changed the nearest Si's coupling by about 20%, and a weaker one by over a factor of two. Each PAW file was tested on a few small radicals or free ions, against all-electron X2C in PySCF in the same functional, with the coupling's operator by our own code. Each isotope below has VASP's error in a for the worst test with s-like spin, and for the worst with pure p or d spin, whose a comes from polarisation alone, where there was such a test. Those errors are percentages of the all-electron HSE06 value, and a positive one lies on the side away from zero. With p or d spin, much of r²SCAN's and PBEsol's difference from HSE06 in a is this error in the core's treatment, so b and the atoms' spins compare the functionals more fairly. The field gradients weren't tested in that way. Quadrupole couplings of B, Zn, Ga, Ge and In may be somewhat off. Searching 61 defects again, with three times the random moves, found a lower state at 7 of their 183 stable charges (4%).", "definitions": "Couplings are for H = S·A·I, with the state's whole spin S, and include the sign of the isotope's magnetic moment. The isotropic part a is the contact term. The axial part b is half of the dipolar principal value of largest size, so an axial tensor has a + 2b along its axis and a − b across it. At g = 2, 28.0 MHz splits a line by 1 mT. Vzz is the electric field gradient's principal value of largest size, and η is |Vxx − Vyy|/|Vzz|. In the methods other than HSE06, b and Vzz are from the principal values whose axes lie nearest to HSE06's. An atom's spin is the net spin, in electrons, of all the space that is nearer to it than to any other atom, so a vacancy's is shared among its neighbours. The parts by angular momentum are those within its PAW sphere, which misses much of a diffuse orbital and can take in some of a neighbour's. Places are in Å from the defect's middle. They and the axes are in the Cartesian frame of the primitive cell below. A small v is a vacancy.", "notes": ["In the search this charge was never the lowest, at any Fermi level in the gap, so it would be seen only out of equilibrium, as after light or irradiation.", "The quadrupole coupling of Li may be somewhat too large. "], "structure_in_HSE06": {"in_words": "One H lies between the sites, with 1 Li at 1.69 Å, 4 O at 1.90 to 2.28 Å and 3 Mg at 1.97 Å. One Li lies on a 6-fold site of Mg, with 1 H at 1.69 Å and 6 O at 2.00 to 2.43 Å. Those two atoms are 1.69 Å apart.", "atoms_as_element_x_y_z_spin": ["H -0.49 -0.49 0.49 0.53", "Li 0.49 0.49 -0.49 0.01", "O 0.38 0.38 1.94 0.13", "O 0.38 -1.94 -0.38 0.13", "O -1.94 0.38 -0.38 0.13", "Mg -1.75 0.33 1.75 0.00", "Mg 0.33 -1.75 1.75 0.00", "Mg -1.75 -1.75 -0.33 0.00", "O 0.33 0.33 -2.47 0.00", "O 2.47 0.33 -0.33 0.00", "O 0.33 2.47 -0.33 0.00", "O -1.81 -1.80 1.80 0.03", "Mg 2.41 0.32 -2.41 0.00", "Mg 2.41 2.41 -0.32 0.00", "Mg 0.32 2.41 -2.41 0.00"]}, "spin_on_all_atoms_by_element": {"HSE06": {"H": 0.53, "Li": 0.01, "Mg": 0.02, "O": 0.43}, "DD-PBE0": {"H": 0.54, "Li": 0.01, "Mg": 0.02, "O": 0.43}, "r²SCAN": {"H": 0.52, "Li": 0.01, "Mg": 0.02, "O": 0.45}, "PBEsol": {"H": 0.47, "Li": 0.01, "Mg": 0.05, "O": 0.46}}, "isotopes": {"¹H": {"I": "1/2", "γ/2π_MHz/T": 42.577, "natural_abundance_percent": 99.9885, "tests_on_radicals": {"with s-like spin": {"all_electron_a_in_HSE06_MHz": 1440, "VASP's_error_percent": {"HSE06": 0, "r²SCAN": 1, "PBEsol": 0}}}}, "⁷Li": {"I": "3/2", "γ/2π_MHz/T": 16.548, "Q_barn": -0.04, "natural_abundance_percent": 92.41, "tests_on_radicals": {"with s-like spin": {"all_electron_a_in_HSE06_MHz": 385, "VASP's_error_percent": {"HSE06": -5, "r²SCAN": -7, "PBEsol": -4}}}}, "¹⁷O": {"I": "5/2", "γ/2π_MHz/T": -5.774, "Q_barn": -0.0256, "natural_abundance_percent": 0.038, "tests_on_radicals": {"with s-like spin": {"all_electron_a_in_HSE06_MHz": -275, "VASP's_error_percent": {"HSE06": 3, "r²SCAN": 15, "PBEsol": 6}}, "with pure p spin": {"all_electron_a_in_HSE06_MHz": -58.8, "VASP's_error_percent": {"HSE06": 5, "r²SCAN": 69, "PBEsol": 19}}, "VASP's_error_in_b_in_HSE06_percent": 2}}, "²⁵Mg": {"I": "5/2", "γ/2π_MHz/T": -2.608, "Q_barn": 0.199, "natural_abundance_percent": 10.0, "tests_on_radicals": {"with s-like spin": {"all_electron_a_in_HSE06_MHz": -177, "VASP's_error_percent": {"HSE06": 0, "r²SCAN": -6, "PBEsol": 0}}, "VASP's_error_in_b_in_HSE06_percent": 1}}}, "about_the_shells": "No symmetry was imposed on the runs. The approximate point group has those of the crystal's operations that keep the nearby atoms within 0.07 Å (0.2 Å in a flexible network, if its bonds match), and the main spins and their couplings within 15%, in HSE06 or on a mesh if one was run. Spins and tensors are averaged over it, since the supercell and its k-point often have less symmetry than the defect. Where they split like nuclei by more than that, the group found is too low. A shell is the nuclei of one element that lie about as far from the defect's middle and whose principal values match within about 5% of the largest, by symmetry or by chance. Its values are their mean, and its place, neighbours and axis are those of one of them. Only the defect's own atoms, those with the most spin and the most strongly coupled are given, and none that lies nearly as close to the defect's image in the next cell. The values are for one frozen structure, whose spin can be gathered on fewer atoms than ESR finds. A real centre that hops or tunnels between like distortions shows their average, and one on another of the host's sites may differ.", "approximate_point_group": "C3v", "shells": [{"nucleus": "¹H", "count": 1, "role": "the defect's own and the one with the most spin in HSE06", "place_Å": "-0.49 -0.49 0.49", "neighbours": "1 Li at 1.69 Å, 3 O at 1.90 Å and 3 Mg at 1.97 Å", "spin_on_each_atom": {"HSE06": 0.528, "DD-PBE0": 0.542, "r²SCAN": 0.516, "PBEsol": 0.473}, "spin_in_its_sphere_in_HSE06": {"s": 0.307, "p": 0.001}, "isotropic_a_MHz": {"HSE06": 1198, "DD-PBE0": 1233, "r²SCAN": 1211, "PBEsol": 1035}, "axial_b_MHz": {"HSE06": 6.91, "DD-PBE0": 7.11, "r²SCAN": 7.11, "PBEsol": 5.81}, "principal_values_in_HSE06_MHz": [1212, 1191, 1191], "axis_of_b_in_HSE06": "0.58 0.58 -0.58"}, {"nucleus": "⁷Li", "count": 1, "role": "the defect's own", "place_Å": "0.49 0.49 -0.49", "from_the_nearest_atom_with_the_most_spin_Å": 1.69, "neighbours": "1 H at 1.69 Å and 3 O at 2.00 Å", "spin_on_each_atom": {"HSE06": 0.012, "DD-PBE0": 0.012, "r²SCAN": 0.012, "PBEsol": 0.014}, "spin_in_its_sphere_in_HSE06": {"s": 0.002, "p": 0.004}, "isotropic_a_MHz": {"HSE06": 19.7, "DD-PBE0": 19.9, "PBEsol": 19.0}, "axial_b_MHz": {"HSE06": 4.13, "DD-PBE0": 4.22, "r²SCAN": 4.14, "PBEsol": 3.78}, "principal_values_in_HSE06_MHz": [27.9, 15.5, 15.5], "axis_of_b_in_HSE06": "0.58 0.58 -0.58", "quadrupole_coupling_eQVzz/h_MHz": {"HSE06": -0.04, "DD-PBE0": -0.05, "r²SCAN": -0.04, "PBEsol": -0.03}}, {"nucleus": "¹⁷O", "count": 3, "place_Å": "0.38 -1.94 -0.38", "from_the_nearest_atom_with_the_most_spin_Å": 1.9, "neighbours": "1 H at 1.90 Å and 5 Mg at 1.98 to 2.14 Å", "spin_on_each_atom": {"HSE06": 0.128, "DD-PBE0": 0.126, "r²SCAN": 0.131, "PBEsol": 0.131}, "spin_in_its_sphere_in_HSE06": {"s": 0.013, "p": 0.105}, "isotropic_a_MHz": {"HSE06": -109, "DD-PBE0": -111, "r²SCAN": -114, "PBEsol": -104}, "core's_part_of_a_in_HSE06_MHz": 16.7, "axial_b_MHz": {"HSE06": -21.5, "DD-PBE0": -21.4, "r²SCAN": -22.1, "PBEsol": -20.9}, "principal_values_in_HSE06_MHz": [-152, -87.3, -87.2], "axis_of_b_in_HSE06": "-0.45 0.78 0.45", "quadrupole_coupling_eQVzz/h_MHz": {"HSE06": 0.63, "DD-PBE0": 0.63, "r²SCAN": 0.6, "PBEsol": 0.58}, "η_in_HSE06": 0.73}, {"nucleus": "¹⁷O", "count": 1, "place_Å": "-1.81 -1.80 1.80", "from_the_nearest_atom_with_the_most_spin_Å": 2.28, "neighbours": "6 Mg at 2.07 to 2.14 Å and 1 H at 2.28 Å", "spin_on_each_atom": {"HSE06": 0.034, "DD-PBE0": 0.034, "r²SCAN": 0.034, "PBEsol": 0.037}, "spin_in_its_sphere_in_HSE06": {"s": 0.003, "p": 0.027}, "isotropic_a_MHz": {"HSE06": -27.9, "DD-PBE0": -28.2, "r²SCAN": -29.6, "PBEsol": -29.8}, "core's_part_of_a_in_HSE06_MHz": 4.41, "axial_b_MHz": {"HSE06": -6.1, "DD-PBE0": -6.12, "r²SCAN": -6.09, "PBEsol": -6.04}, "principal_values_in_HSE06_MHz": [-40.1, -21.8, -21.8], "axis_of_b_in_HSE06": "0.58 0.58 -0.58", "quadrupole_coupling_eQVzz/h_MHz": {"HSE06": 0.09, "DD-PBE0": 0.1, "r²SCAN": 0.14, "PBEsol": 0.07}}, {"nucleus": "²⁵Mg", "count": 3, "place_Å": "-1.75 -1.75 -0.33", "from_the_nearest_atom_with_the_most_spin_Å": 1.97, "neighbours": "1 H at 1.97 Å and 6 O at 2.10 to 2.14 Å", "spin_on_each_atom": {"HSE06": -0.001, "DD-PBE0": -0.001, "r²SCAN": -0.001, "PBEsol": 0.002}, "spin_in_its_sphere_in_HSE06": {"s": -0.001, "d": 0.002}, "isotropic_a_MHz": {"HSE06": 2.83, "DD-PBE0": 3.11, "r²SCAN": 2.56, "PBEsol": 0.97}, "axial_b_MHz": {"HSE06": -0.59, "DD-PBE0": -0.59, "r²SCAN": -0.56, "PBEsol": -0.55}, "principal_values_in_HSE06_MHz": [3.42, 3.42, 1.65], "axis_of_b_in_HSE06": "0.62 0.62 0.49", "quadrupole_coupling_eQVzz/h_MHz": {"HSE06": 0.96, "DD-PBE0": 0.96, "r²SCAN": 0.91, "PBEsol": 0.93}}, {"nucleus": "²⁵Mg", "count": 3, "place_Å": "0.33 -3.92 -0.33", "from_the_nearest_atom_with_the_most_spin_Å": 3.62, "neighbours": "6 O at 1.98 to 2.12 Å", "spin_on_each_atom": {"HSE06": 0.005, "DD-PBE0": 0.005, "r²SCAN": 0.005, "PBEsol": 0.007}, "spin_in_its_sphere_in_HSE06": {"s": 0.001, "p": 0.001, "d": 0.001}, "isotropic_a_MHz": {"HSE06": -2.7, "DD-PBE0": -2.4, "r²SCAN": -2.96, "PBEsol": -4.16}, "axial_b_MHz": {"HSE06": -0.32, "DD-PBE0": -0.31, "r²SCAN": -0.34, "PBEsol": -0.34}, "principal_values_in_HSE06_MHz": [-3.34, -2.41, -2.35], "axis_of_b_in_HSE06": "0.12 0.99 -0.12", "quadrupole_coupling_eQVzz/h_MHz": {"HSE06": -6.89, "DD-PBE0": -6.9, "r²SCAN": -6.93, "PBEsol": -6.35}, "η_in_HSE06": 0.0}], "agreement_between_methods": {"about": "Each is against HSE06. The overlap is 1 − Σ|s − s′|/Σ(|s| + |s′|) over all atoms, and is 1 where their spins are the same. The counts and the mean are over the shells above that have a principal value of 5 MHz or more in HSE06, and the mean is of the changes' sizes, in the principal value whose axis lies nearest to that of HSE06's largest.", "DD-PBE0": {"overlap_of_the_atoms'_spins": 0.99, "shells_with_the_same_sign_of_a": "4 of 4", "same_strongest_shell": true, "mean_change_in_the_largest_principal_value_percent": 2}, "r²SCAN": {"overlap_of_the_atoms'_spins": 0.98, "shells_with_the_same_sign_of_a": "3 of 3", "same_strongest_shell": true, "mean_change_in_the_largest_principal_value_percent": 3}, "PBEsol": {"overlap_of_the_atoms'_spins": 0.94, "shells_with_the_same_sign_of_a": "4 of 4", "same_strongest_shell": true, "mean_change_in_the_largest_principal_value_percent": 7}}, "host_crystal": {"space_group": "Fm-3m", "primitive_cell_Å": ["2.1019 -2.1019 0.0000", "-2.1019 0.0000 -2.1019", "2.1019 2.1019 0.0000"], "supercell_matrix": [[1, 4, 5], [-1, -2, 3], [3, -2, -1]], "nearest_image_Å": 12.6}, "run_times": ["a rough start in PBEsol or PBEsol+U, an HSE06 relaxation, and the couplings in HSE06 and then in the three other methods, in VASP (161 atoms): 3,067 s on 16 vCPUs (Intel Xeon)."]}